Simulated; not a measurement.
{"formula": "V2H", "space_group": "I4_1/amd", "property": "orbital make-up of the electronic states", "method": {"name": "r²SCAN, with Löwdin's projections of the states", "program": "our DFT code", "known_error": "In our tests on 61 crystals, our DFT code and VASP agreed within 0.05 eV on a centre and 1 point on a share nine times in ten, but another choice of orbitals often changes a share by 10 to 60% of itself, and typically moves a centre by 0.1 eV, or by 0.3 for an early metal's d and 0.7 for a metal's p."}, "notes": ["Our DFT code projects the states on free atoms' orbitals, made orthogonal by Löwdin's method, and our own script averages over energy, so counts and shares are approximate.", "A shell's centre is the mean energy of the middle 80% of its filled states, over all its element's atoms, and its marks are the means around their 10% and 90% points. Its count includes its share of the bonds, so a formally empty shell has one too.", "Energies are from the Fermi level, and states are counted down to −12 eV, or −17 for V 3d. A shell may have gaps between its marks, so its centre is a mean and needn't be a level. Weight in a distant band can pull a mark far out, and the centre too.", "Densities of states are of both spins, and are converged to about 5%, except beside narrow peaks and in dips. Those at the Fermi level are averaged over about 0.1 eV, so beside a steep edge they take in its tail.", "The rest of the states lies in shells that aren't named, such as most elements' outer s, or in no orbital, as between the atoms. Most metals' empty p shells aren't projected on, so their neighbours' counts and shares take in part of that weight.", "The remaining notes are on the crystal's structure and ground state.", "A real form can lie above another if it is made at high pressure or temperature. DFT can also misrank two forms, as r²SCAN puts rutile above anatase, and hcp Co above bcc."], "caution": "The crystal's structure or ground state is in some doubt; see the notes after the results.", "values": {"filled_shells": {"V 3d": {"electrons_per_atom": 4.0, "centre_eV": -1.51, "lower_mark_eV": -4.0, "upper_mark_eV": -0.3}, "H 1s": {"electrons_per_atom": 1.2, "centre_eV": -7.2, "lower_mark_eV": -8.7, "upper_mark_eV": -3.6}}, "states_at_the_fermi_level_per_eV_per_atom": 0.71, "mean_states_per_eV_per_atom_in_ranges_from_the_fermi_level": {"−1.5 to 0 eV": 1.07, "−0.3 to 0 eV": 0.83, "0 to 0.3 eV": 0.57, "0 to 1.5 eV": 0.65}, "shares_at_the_fermi_level_percent": {"V 3d": 92, "the rest": 8}, "states_at_the_fermi_level_per_eV_per_atom_of_its_element": {"V 3d": 0.97, "H 1s": 0.01}}, "structure": {"origin_choice": 2, "cell": {"a": 5.855, "c": 6.645}, "sites": [["V", "16h", 0, 0.0019, 0.7318], ["H", "8c", 0, 0, 0]], "relaxed_in": "r²SCAN", "starting_structure": "a calculated one from the Materials Project"}, "ground_state": {"method": "r²SCAN", "program": "our DFT code", "energy_above_hull_meV_per_atom": 9, "magnetic_order": "none"}, "notes_on_the_results": {"notes": ["Within 1.5 eV of the Fermi level the density of states, per eV and atom and averaged over about 0.1 eV, is highest (1.32) at −1.40 eV. It stays above half of that from −2.33 to +0.08 eV, which reaches beyond those 1.5 eV. Within 1.5 eV of the Fermi level it is lowest (0.30) at +0.45 eV.", "The remaining notes are on the crystal's structure and ground state.", "The crystal lies 9 meV per atom above another structure of this formula, one built by analogy with a form of Ta₂H, in space group C222."]}, "run_times": {"this_property": ["Our DFT code, r²SCAN single point with density of states (12 atoms, 9×9×9 k-mesh, 16×16×16 k-mesh for the density of states): 15 s on 16 vCPUs (AMD EPYC)."]}}